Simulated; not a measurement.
{"material": "amorphous Hf₅₄Ti₄₆ oxide", "nominal_atomic_percent": {"Hf": 18.0, "O": 66.67, "Ti": 15.33}, "how_its_cells_were_made": "The learned potential PET-MAD-S 1.6 cooled 6 melts of about 100 atoms (starting temperature 3800 to 4400 K) at 84 to 96 K/ps, with its pressure corrected to DFT's, to 45% of their starting temperature, and then to 300 K in a few ps. VASP, in r²SCAN+rVV10 without spin, then relaxed each glass's atoms and volume at 0 K. Springs kept the hot anions from pairing. So fast a quench leaves more disorder than a real glass has, and the composition may really crystallise or unmix.", "cell": "Number 3 of 6. One cell's values scatter about the glass's.", "atoms_in_the_cell": {"Hf": 18, "O": 68, "Ti": 16}, "structure": {"method": "A learned potential's quench, last relaxed in r²SCAN+rVV10 by our DFT code.", "cubic_cell_side_angstrom": 10.631, "positions_angstrom": {"Hf": [[9.1, 1.85, 3.86], [1.81, 2.71, 3.05], [5.06, 9.77, 8.99], [2.01, 7.21, 9.71], [3.76, 8.14, 6.5], [3.58, 0.15, 4.18], [8.17, 2.51, 8.86], [5.77, 2.43, 3.38], [9.13, 6.08, 10.03], [7.2, 7.97, 6.86], [0.66, 10.05, 5.14], [8.94, 7.12, 4.1], [2.0, 0.34, 7.87], [6.61, 9.44, 3.89], [9.7, 9.75, 9.63], [4.17, 4.88, 0.92], [3.91, 8.1, 2.35], [2.98, 3.58, 8.82]], "O": [[0.24, 9.63, 7.06], [3.18, 9.24, 8.35], [1.16, 3.18, 9.62], [9.33, 1.96, 10.58], [2.36, 7.09, 3.15], [9.31, 4.92, 1.08], [4.11, 3.03, 10.51], [0.15, 5.32, 5.91], [8.8, 8.04, 10.42], [7.92, 0.22, 3.1], [8.24, 8.28, 2.53], [7.48, 1.66, 7.01], [5.7, 4.04, 2.11], [6.12, 0.77, 9.22], [7.97, 5.49, 3.38], [5.83, 8.92, 2.04], [0.52, 6.34, 0.23], [1.21, 7.87, 5.42], [5.45, 5.36, 9.97], [3.76, 2.11, 3.36], [7.02, 2.6, 10.57], [2.17, 7.12, 7.64], [8.01, 2.87, 2.36], [2.37, 4.56, 1.93], [8.3, 10.22, 0.59], [9.64, 0.62, 5.36], [2.89, 5.41, 9.93], [7.32, 6.28, 0.73], [3.39, 6.28, 5.49], [5.96, 1.23, 1.64], [0.03, 6.01, 3.29], [1.95, 1.41, 1.32], [2.73, 10.05, 5.93], [2.12, 3.95, 7.02], [7.38, 2.55, 4.66], [7.65, 4.94, 6.09], [0.35, 3.29, 1.69], [5.36, 6.92, 7.22], [4.42, 8.78, 4.36], [1.09, 0.37, 9.75], [3.05, 10.0, 2.41], [9.63, 3.31, 6.88], [8.31, 9.26, 8.09], [10.19, 9.01, 3.8], [9.95, 1.0, 2.21], [0.48, 8.4, 9.09], [7.7, 6.4, 8.29], [0.31, 9.55, 1.0], [7.57, 9.75, 5.72], [6.03, 8.42, 9.99], [5.43, 9.29, 7.07], [10.34, 6.27, 8.3], [1.14, 1.56, 6.54], [5.54, 0.54, 4.29], [9.36, 0.82, 8.47], [8.97, 4.33, 8.99], [3.94, 0.14, 10.52], [2.23, 4.2, 4.56], [3.36, 1.66, 8.24], [9.22, 7.3, 6.18], [5.12, 3.54, 5.23], [7.05, 7.59, 4.79], [1.61, 0.82, 4.01], [2.87, 8.36, 0.47], [6.59, 3.65, 8.07], [4.75, 6.5, 1.75], [4.35, 4.58, 7.6], [0.09, 2.96, 4.26]], "Ti": [[0.51, 5.19, 1.68], [7.13, 8.12, 0.77], [3.6, 4.52, 5.9], [0.38, 7.66, 7.22], [9.56, 9.77, 2.17], [5.27, 1.62, 10.61], [1.63, 6.26, 4.5], [0.52, 2.11, 0.22], [9.28, 5.19, 7.09], [6.76, 3.38, 6.21], [2.26, 10.31, 0.7], [0.62, 3.31, 6.05], [5.97, 5.46, 8.34], [8.56, 0.18, 6.86], [7.94, 1.4, 1.17], [7.56, 4.76, 1.88]]}}, "density": {"method": "The volume that VASP's r²SCAN+rVV10 gave after the learned potential's quench.", "known_error": "It was 4% from the measured density (root mean square) in 45 oxide glasses and dense films.", "g_per_cm3": 7.0}, "thermal_conductivity": {"method": "Calculated by the harmonic theory of Allen and Feldman, in r²SCAN+rVV10 without spin, by our plane-wave PAW DFT code. That relaxed the cell's atoms again at its volume, to 0.003 eV/Å, and found its force constants by perturbation theory, at 500 eV and Γ. They were interpolated to 4×4×4 wavevectors, with the long-ranged forces of the Born charges. A mode's diffusivity sums its couplings to the others by the heat flux, and we gave that sum's delta function a Gaussian's standard deviation of 1.2 meV, which is four spacings of the lower half of the modes. The modes have Bose–Einstein statistics, and the structure is frozen at every temperature. Anharmonicity, the long free paths of sound waves, any electrons' heat and a film's interfaces are left out.", "known_error": "It usually reads low, and it failed its check on films. For about 55 bulk oxide glasses at room temperature, it gave a median 0.8 of the measured value, and 0.65 to 1.1 for eight in ten. About a quarter of those were measured as diffusivities, which we multiplied by our own heat capacities. For 19 oxide and nitride films the median was 0.8 too, but that range was 0.5 to 1.6, and it predicted the changes between one laboratory's films no better than assuming none. In–Zn and In–Ga–Zn oxides read 0.45 to 0.75, and no oxide of Hf or Zr could be checked. Other temperatures are nearly unchecked, and the cold values can be much lower still, as Si₃N₄'s was at 100 K.", "at_300_k_w_per_m_k": 0.938, "along_x_y_and_z_at_300_k_w_per_m_k": [0.983, 0.913, 0.919], "by_temperature_w_per_m_k": {"100 K": 0.424, "150 K": 0.609, "200 K": 0.753, "250 K": 0.86, "300 K": 0.938, "400 K": 1.04, "500 K": 1.09, "600 K": 1.13}}, "dielectric_response": {"method": "Perturbation theory in r²SCAN+rVV10 by our DFT code, on a shifted 2×2×2 mesh, with the ions' part from the harmonic modes at Γ. One soft mode can dominate that part in a cell.", "known_error": "These weren't themselves checked against measurements. In 356 oxide cells both constants were a median 2% above those of a method in VASP, whose static constant erred by about 25% against measured oxides. That one was 1.6 to 1.8 times too high for five of nine films with much La or Zr, and only 0.4 to 0.6 of the four highest measured constants, those of Nb₂O₅, SrTa₂O₆, LaLuO₃ and a bismuth borate.", "electronic_dielectric_constant": 4.94, "static_dielectric_constant": 23.5, "mean_born_charges_e": {"Hf": 5.3, "O": -2.56, "Ti": 4.93}}, "run_times": ["r²SCAN+rVV10 relaxation, perturbation theory with a field and Allen–Feldman sums in our DFT code (102 atoms): 599 s on 16 vCPUs (AMD EPYC)."]}